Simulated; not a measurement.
{"formula": "HfCr4Al", "space_group": "F-43m", "property": "optical response and colour of a metal", "method": {"name": "r²SCAN", "program": "dft", "known_error": "In our tests on 21 metals, its reflectance near 633 nm missed the measured one by 4 percentage points in the median, but by 19 to 28 in copper, TiN and AuAl₂, and in an earlier test by 38 in VN."}, "notes": ["The spectrum is that of independent particles, without local fields or spin–orbit coupling. The free electrons' damping isn't calculated, but taken as 0.1 eV. The transitions between bands are smeared by 0.1 eV, and their lifetimes, which would smooth peaks and dips, are left out.", "A reflectance is a flat surface's at normal incidence, and the colour is that of its mirror reflection in daylight. They and ε are means over polarisations. The film is free-standing and has that mean ε, and the sunlight is AM1.5G. The sphere is far smaller than the wavelength, and a value for a range is a mean over photon energy.", "These are the figures of the magnetic order that is given, and can change much with that order. The plasma energy and colour can be far off if the moments are false. Its magnetic order, with its orbitals, has less symmetry than the structure, and so adds to any difference between polarisations. Domains, or warmth, would average that part out.", "The lowest plasmon is taken as the first energy at which ε₁ rises through zero with an ε₂ under 2, or under 5 if that zero is sharp. The strongest peak of energy loss can lie far higher. Over 8 eV ε₁ often grazes zero, so the plasmon can be many eV wide, and another zero could have counted. Its energy hasn't been tested against measurement.", "The remaining notes are on the crystal's structure and ground state.", "r²SCAN puts the magnetic metals Cr, Fe and Co too low in energy beside many of their compounds, so one that has been made can seem unstable, most of all where that element is among its competing phases.", "r²SCAN can give a metal moments that are too large, or that the real one lacks, and can choose the wrong order."], "caution": "The crystal's structure or ground state is in some doubt; see the notes after the results.", "structure": {"cell": {"a": 7.158}, "sites": [["Hf", "4a", 0, 0, 0], ["Cr", "16e", 0.6245, 0.6245, 0.6245], ["Al", "4c", 0.25, 0.25, 0.25]], "relaxed_in": "r²SCAN", "starting_structure": "a calculated one from the Alexandria database"}, "values": {"unscreened_plasma_energy_of_free_electrons_eV": 2.1, "polarisation_of_plasmon_and_onset": "in the direction in which the crystal conducts best", "lowest_plasmon_eV": 17.93, "interband_onset_eV": null, "reflectance_percent": {"450 nm": 53, "550 nm": 54, "633 nm": 53, "650 nm": 53}, "permittivity_at_633_nm": {"ε1": 6.0, "ε2": 24}, "interband_ε2": {"0.5 eV": 72, "0.75 eV": 49, "1 eV": 34, "1.25 eV": 31, "1.5 eV": 26, "2 eV": 24, "3 eV": 17, "5 eV": 10}, "colour_CIELAB": {"L*": 78, "a*": -1, "b*": 1, "C*": 1}, "sunlight_absorbed_by_an_opaque_piece_percent": 43, "daylight_through_a_10_nm_film_percent": 19, "width_of_hyperbolic_range_eV": null, "absorption_of_a_small_sphere_in_water_um2_per_um3": {"400 to 700 nm": 12, "700 to 1350 nm": 4.7}, "mean_interband_ε2_from_800_to_2500_nm": 39}, "ground_state": {"method": "r²SCAN", "program": "dft", "energy_above_hull_meV_per_atom": 289, "magnetic_order": "antiferromagnetic"}, "notes_on_the_results": {"notes": ["The free electrons' plasma energy is 2.10 eV (2.2 along a, 2.2 along c and 1.9 along b). The plasmon is given for light polarised in the direction in which the crystal conducts best. That polarisation's ε₁ first rises through zero at 1.00 eV, but with an ε₂ of 29 that is too damped to count as a plasmon. The lowest zero that is sharp, or has little loss, is the plasmon at 17.93 eV.", "For light polarised in the direction in which the crystal conducts best, the ε₂ of the transitions between bands is already over 1 at 0.3 eV, the lowest energy that is looked at, so no onset is given. A clear window, in which it stays under 1 just above the plasmon, is looked for only where the plasmon lies under 5 eV.", "At 633 nm, depending on the polarisation, the reflectance runs from 49 to 56%, a contrast of 7 points.", "The absorption of a small sphere of it in water has no strong, clear peak between 0.5 and 5 eV, but rises to 53 μm² per μm³ by 5 eV. The sphere's plasmon needs ε₁ near −3.5 and a small ε₂.", "From 0.3 eV, the lowest energy that is looked at, to 1.32 eV, ε₁ is negative for one polarisation and positive for another, and that is the widest of several such stretches. But to count as hyperbolic it has to be larger in size than ε₂ in both, and no such range is 0.05 eV wide. Within that stretch it comes nearest at 0.48 eV, where ε is −22 + 82i along c and 14 + 74i along b.", "The order of its spins splits polarisations that the structure makes alike, so its contrast between polarisations and any hyperbolic range may owe something to that order, and aren't given as values.", "The remaining notes are on the crystal's structure and ground state.", "In its magnetic order, a distortion strains the crystal by up to 2.1% and shifts atoms by up to 0.09 Å, which is averaged out in the structure that is given."]}, "run_times": {"this_property": ["r²SCAN single point with independent-particle optics (12 atoms, 500 k-points, 192 bands, k·p interpolation between the k-points, spin-polarised): 3.5 min on 16 vCPUs (Intel Xeon)."]}}